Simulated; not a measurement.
{"formula": "Ag3VSe3S", "space_group": "R3m", "property": "Seebeck coefficient against doping and temperature", "of": {"carriers": "holes"}, "method": {"name": "Boltzmann equation at a constant relaxation time, on r²SCAN's bands with spin–orbit coupling and without rVV10", "program": "The DFT code and BoltzTraP2 26.3.1", "known_error": "In our tests on 18 doped crystals with gaps under 1 eV in r²SCAN, it missed 76 measured coefficients by 24 μV/K in the median, and nine in ten by under 100."}, "notes": ["BoltzTraP2 interpolated the bands from 146 k-points that symmetry leaves distinct, and misses further points near the edges by about 1 meV.", "Each mass is that of one parabolic band with as many holes and the same conductivity or Seebeck coefficient. Those are of the holes alone, and count the undoped crystal's own among them.", "The values without an axis are for grains of all orientations side by side.", "While one sign of carrier conducts, the coefficient depends on how the relaxation time changes with energy, and not on its length. The second set of values has scattering in proportion to the density of states, which in doped crystals missed measurements by more, nearly always falling short, and sometimes had the wrong sign.", "Doping only moves the Fermi level in the static crystal's bands, which is crude at 10²¹ per cm³. Phonon drag and polarons are left out, and whether the crystal can be so doped or so heated isn't calculated.", "The remaining notes are on the crystal's structure and ground state.", "r²SCAN+rVV10 puts Cu's and Ag's filled d levels too high, so such a compound's gap is typically 0.6 to 1.1 eV too narrow, and can close."], "caution": "Some of these results are doubtful; see the notes after them.", "structure": {"cell": {"a": 8.378, "c": 10.852}, "sites": [["Ag", "9b", 0.1674, 0.8326, 0], ["V", "3a", 0, 0, 0.1655], ["Se", "9b", 0.1562, 0.8438, 0.2374], ["S", "3a", 0, 0, 0.9614]], "relaxed_in": "r²SCAN+rVV10", "starting_structure": "a calculated one from the Open Quantum Materials Database"}, "values": {"net_doping_per_cm3": [1e+18, 1e+19, 1e+20, 1e+21], "seebeck_coefficient_microvolt_per_K": {"300 K": [501, 312, 172, 67], "600 K": [626, 460, 274, 113], "900 K": [410, 447, 325, 144]}, "seebeck_coefficient_with_scattering_by_density_of_states_microvolt_per_K": {"300 K": [392, 201, 65, 44], "600 K": [519, 333, 162, 74], "900 K": [424, 386, 233, 98]}, "seebeck_coefficient_by_axis_microvolt_per_K": {"a": {"300 K": [499, 309, 170, 67], "600 K": [624, 458, 273, 112], "900 K": [408, 445, 324, 144]}, "c": {"300 K": [507, 318, 177, 68], "600 K": [630, 464, 278, 113], "900 K": [414, 450, 327, 144]}}, "conductivity_over_relaxation_time_1e18_per_ohm_m_s": {"300 K": [0.035, 0.34, 3.2, 31], "600 K": [0.036, 0.32, 3.2, 30], "900 K": [0.27, 0.44, 3.0, 28]}, "conductivity_over_relaxation_time_by_axis_1e18_per_ohm_m_s": {"a": {"300 K": [0.035, 0.34, 3.2, 30], "600 K": [0.035, 0.31, 3.1, 29], "900 K": [0.26, 0.43, 2.9, 27]}, "c": {"300 K": [0.035, 0.34, 3.4, 34], "600 K": [0.037, 0.34, 3.3, 32], "900 K": [0.29, 0.46, 3.2, 30]}}, "undoped_seebeck_coefficient_microvolt_per_K": {"600 K": 538, "900 K": 400}, "undoped_seebeck_coefficient_with_scattering_by_density_of_states_microvolt_per_K": {"600 K": 611, "900 K": 428}, "undoped_seebeck_coefficient_by_axis_microvolt_per_K": {"a": {"600 K": 536, "900 K": 397}, "c": {"600 K": 541, "900 K": 404}}, "undoped_conductivity_over_relaxation_time_1e18_per_ohm_m_s": {"600 K": 0.012, "900 K": 0.26}, "undoped_conductivity_over_relaxation_time_by_axis_1e18_per_ohm_m_s": {"a": {"600 K": 0.012, "900 K": 0.25}, "c": {"600 K": 0.013, "900 K": 0.27}}, "undoped_carriers_of_each_sign_per_cm3": {"600 K": 3.4e+17, "900 K": 7.5e+18}, "fermi_level_below_the_valence_band_top_eV": {"300 K": [-0.08, -0.01, 0.07, 0.22], "600 K": [-0.23, -0.11, 0.02, 0.2], "900 K": [-0.25, -0.21, -0.05, 0.18]}, "conductivity_mass_in_electron_masses": {"300 K": [0.81, 0.82, 0.87, 0.9], "600 K": [0.88, 0.88, 0.89, 0.94], "900 K": [0.93, 0.93, 0.94, 1.0]}, "seebeck_mass_in_electron_masses": {"300 K": [1.1, 1.1, 1.6, 2.3], "600 K": [1.8, 1.8, 1.9, 2.1], "900 K": [1.9, 1.9, 1.9, 1.9]}, "highest_power_factor_over_relaxation_time_1e10_W_per_m_K2_s": {"300 K": 16, "600 K": 40, "900 K": 59}, "doping_at_that_power_factor_per_cm3": {"300 K": 6e+20, "600 K": 7e+20, "900 K": 8e+20}, "seebeck_coefficient_at_that_power_factor_microvolt_per_K": {"300 K": 90, "600 K": 141, "900 K": 162}, "with_a_coefficient_of_at_least_100_microvolt_per_K": {"highest_power_factor_over_relaxation_time_1e10_W_per_m_K2_s": {"300 K": 16}, "doping_at_that_power_factor_per_cm3": {"300 K": 5e+20}, "seebeck_coefficient_at_that_power_factor_microvolt_per_K": {"300 K": 100}}, "gap_of_these_bands_eV": 0.75}, "ground_state": {"method": "r²SCAN+rVV10", "program": "dft", "energy_above_hull_meV_per_atom": 92, "magnetic_order": "none"}, "notes_on_the_results": {"notes": ["The undoped crystal's own electrons and holes change the coefficient by 10 μV/K or more up to 10¹⁸ per cm³ at 600 K and up to 10¹⁹ at 900 K, and the second set's often at heavier doping and lower temperature too. Those values hang on the gap, and on giving electrons and holes the same relaxation time. r²SCAN usually makes a gap too narrow. HSE06 gives these bands a gap of 1.53 eV.", "The bands have a gap of 0.75 eV, against a gap of 0.77 eV without spin–orbit coupling.", "Within 0.3 eV of their top, the valence bands have maxima at the zone-boundary point k = (0, 0, 1.5) (one valley) and at the zone-boundary point k = (0, 0, 1.5) (one valley, shared by 2 bands, 0.08 eV lower). Here k is in the reciprocal axes of the conventional cell. Valleys with a barrier of under 15 meV between them count as one.", "The undoped values hang on the gap, and the coefficient above all on the assumption that electrons and holes have the same relaxation time. At 300 K the gap is too wide for the sums to give them.", "The highest power factor is sought among the dopings of 10¹⁷ to 10²¹ per cm³ that give the coefficient the carriers' own sign, and leave the Fermi level within 0.5 eV of the gap. At 300 K its coefficient is under 100 μV/K in size, so the carriers' own conduction of heat would leave a poor thermoelectric."]}, "run_times": {"this_property": ["r²SCAN single point, 2 runs (8 atoms): 10 s (54 k-points) and 15 s (196 k-points) on 4 vCPUs (AMD EPYC).", "r²SCAN single point with band energies, 3 runs (8 atoms, 108 k-points): from 9 s (bands at 8 k-points) to 44 s (bands at 26 k-points) on 4 vCPUs, summing to 85 s.", "r²SCAN+SOC single point with band energies, 3 runs (8 atoms, 108 k-points): from 20 s (bands at 28 k-points) to 68 s (bands at 146 k-points) on 16 vCPUs (Intel Xeon), summing to 1.8 min.", "BoltzTraP2, band interpolation and Boltzmann transport (8 atoms, 16 bands, 146 irreducible k-points): 5 s on 4 vCPUs (AMD EPYC).", "BoltzTraP2, band interpolation and search for valleys (8 atoms, 16 bands, 146 irreducible k-points): 2 s on 4 vCPUs (AMD EPYC).", "Together these used 37 vCPU-minutes."]}}